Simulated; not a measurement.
{"formula": "Ba2PdAu3", "space_group": "Pmm2", "property": "Bader charges", "method": {"name": "r²SCAN, with Bader's analysis of the density", "program": "our DFT code", "known_error": "In our tests on over 100 crystals, our DFT code's and VASP's mean charges of an element differed by 0.01 e in the median, and by about 0.3 e at most, in perchlorates, where our DFT code's match a calculation with all the electrons."}, "notes": ["Sites are numbered by element in the order of the structure's list, and are given only where an element's atoms differ by 0.05 e or more.", "A Bader charge is not an oxidation state: in a salt it's usually smaller, and in an alloy it also counts how the atoms share the space.", "Our own script averages the atoms' charges, and gives any maximum of the density on a bond between two like atoms of a non-metal or metalloid to those atoms.", "Electrons between the atoms, as in an electride, count as an atom's unless the density has a maximum there.", "The values leave out spin–orbit coupling."], "values": {"mean_charges_e": {"Ba": 1.37, "Pd": -0.61, "Au": -0.71}, "charges_of_unlike_sites_e": {"Au1": -0.7, "Au2": -0.75, "Au3": -0.67}, "mean_basin_volumes_Å3": {"Ba": 26.4, "Pd": 26.1, "Au": 29.5}}, "structure": {"cell": {"a": 4.277, "b": 4.748, "c": 8.238}, "sites": [["Ba", "1a", 0, 0, 0], ["Ba", "1b", 0, 0.5, 0.4864], ["Pd", "1c", 0.5, 0, 0.3224], ["Au", "1c", 0.5, 0, 0.6503], ["Au", "1d", 0.5, 0.5, 0.1657], ["Au", "1d", 0.5, 0.5, 0.8271]], "relaxed_in": "r²SCAN", "starting_structure": "a calculated one from the Alexandria database"}, "ground_state": {"method": "r²SCAN", "program": "our DFT code", "energy_above_hull_meV_per_atom": 18, "magnetic_order": "none"}, "run_times": {"this_property": ["Our DFT code, r²SCAN single point with Bader charges (6 atoms, 540 k-points): 22 s on 4 vCPUs (AMD EPYC)."]}}